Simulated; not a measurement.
{"formula": "Sr2MgPt2In3", "space_group": "Cm", "property": "orbital make-up of the electronic states", "method": {"name": "r²SCAN, with Löwdin's projections of the states", "program": "our DFT code", "known_error": "In our tests on 61 crystals, our DFT code and VASP agreed within 0.05 eV on a centre and 1 point on a share nine times in ten, but another choice of orbitals often changes a share by 10 to 60% of itself, and typically moves a centre by 0.1 eV, or by 0.3 for an early metal's d and 0.7 for a metal's p."}, "notes": ["Our DFT code projects the states on free atoms' orbitals, made orthogonal by Löwdin's method, and our own script averages over energy, so counts and shares are approximate.", "A shell's centre is the mean energy of the middle 80% of its filled states, over all its element's atoms, and its marks are the means around their 10% and 90% points. Its count includes its share of the bonds, so a formally empty shell has one too.", "Energies are from the Fermi level, and states are counted down to −12 eV, or −17 for In 5s and In 5p. A shell may have gaps between its marks, so its centre is a mean and needn't be a level. Weight in a distant band can pull a mark far out, and the centre too.", "Densities of states are of both spins, and are converged to about 5%, except beside narrow peaks and in dips. Those at the Fermi level are averaged over about 0.1 eV, so beside a steep edge they take in its tail.", "The rest of the states lies in shells that aren't named, such as most elements' outer s, or in no orbital, as between the atoms. Most metals' empty p shells aren't projected on, so their neighbours' counts and shares take in part of that weight.", "The empty d shell of Sr is projected on for the shares, and not for the counts.", "The d shell of Sr is wide enough to take in part of the neighbours' states, so its weight at the Fermi level can be too high.", "These states are calculated without spin–orbit coupling, which would split In 5p and Pt 5d."], "values": {"filled_shells": {"Pt 5d": {"electrons_per_atom": 9.3, "centre_eV": -3.19, "lower_mark_eV": -4.2, "upper_mark_eV": -2.1}, "In 5s": {"electrons_per_atom": 1.4, "centre_eV": -5.57, "lower_mark_eV": -8.0, "upper_mark_eV": -1.5}, "In 5p": {"electrons_per_atom": 2.5, "centre_eV": -2.52, "lower_mark_eV": -5.8, "upper_mark_eV": -0.4}}, "states_at_the_fermi_level_per_eV_per_atom": 0.4, "mean_states_per_eV_per_atom_in_ranges_from_the_fermi_level": {"−1.5 to 0 eV": 0.44, "−0.3 to 0 eV": 0.43, "0 to 0.3 eV": 0.39, "0 to 1.5 eV": 0.36}, "shares_at_the_fermi_level_percent": {"In 5p": 48, "Sr 4d": 22, "Pt 5d": 11, "In 5s": 5, "the rest": 15}, "states_at_the_fermi_level_per_eV_per_atom_of_its_element": {"Sr 4d": 0.35, "Pt 5d": 0.18, "In 5s": 0.05, "In 5p": 0.51}}, "structure": {"cell": {"a": 10.935, "b": 4.453, "c": 8.061, "beta": 90.23}, "sites": [["Sr", "2a", 0, 0, 0], ["Sr", "2a", 0.1156, 0, 0.5006], ["Mg", "2a", 0.3901, 0, 0.3072], ["Pt", "2a", 0.2819, 0, 0.9984], ["Pt", "2a", 0.8356, 0, 0.4982], ["In", "2a", 0.4047, 0, 0.6914], ["In", "2a", 0.7127, 0, 0.1969], ["In", "2a", 0.7143, 0, 0.8056]], "relaxed_in": "r²SCAN", "starting_structure": "a calculated one from the Open Quantum Materials Database"}, "ground_state": {"method": "r²SCAN", "program": "our DFT code", "energy_above_hull_meV_per_atom": 7, "magnetic_order": "none"}, "notes_on_the_results": {"notes": ["Within 1.5 eV of the Fermi level the density of states, per eV and atom and averaged over about 0.1 eV, is highest (0.54) at −0.65 eV. Within 1.5 eV of the Fermi level it is lowest (0.18) at the upper end of that range."]}, "run_times": {"this_property": ["Our DFT code, r²SCAN single point with density of states, 2 runs (8 atoms, 405 k-points, 2,048-point k-mesh for the density of states): 72 to 86 s each on 16 vCPUs (AMD EPYC).", "Of these, the runs added for the analysis of the shells (methods run: r²SCAN) used 19 vCPU-minutes.", "Of these, the runs added for the analysis of the Fermi level (methods run: r²SCAN) used 23 vCPU-minutes.", "A calculation may also rest on runs that weren't added for it."]}}